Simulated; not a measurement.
{"formula": "In2S3", "space_group": "R-3c", "property": "barrier to an ion's migration", "of": {"ion": "In", "charge": 3, "mechanism": "interstitial", "path": "the easiest"}, "method": {"name": "r²SCAN in a supercell, on paths from nudged elastic bands in the learned potential PET-MAD", "program": "The DFT code, with UPET 0.3.1 and ASE 3.30 for the paths", "known_error": "For insulators' own interstitials we have compared only four barriers with measurements, and plain r²SCAN was 0.2 to 0.4 eV too low for F in three fluorites, and 0.06 for Ag in AgBr; the highest of those barriers is about 1.0 eV."}, "notes": ["The barrier is the least energy, above the lowest form of one isolated interstitial, at which the hops that were found join into an endless path. The energy to make the interstitial, its binding to other defects, and zero-point motion are left out.", "The potential's own figures, the hops' lengths and the size corrections come from structures that the learned potential PET-MAD relaxed and DFT didn't. The potential was trained on r²SCAN, and has no notion of charge.", "Each energy has its own size correction, for the strain between the defect and its periodic copies, which the potential finds in a cell of 320 atoms. By a sum over point charges, the charge's interaction with its copies makes the barrier too high by about 0.5 eV divided by the static permittivity, which wasn't calculated.", "The search follows a limited number of forms and hops, and can miss a lower path.", "Fixed settings of the search for hops, unless a run says otherwise: BFGS relaxes the defect's forms to 0.015 eV/Å or for 150 steps, whichever comes first. Each hop is first relaxed halfway along, in up to 5 of the roomiest ways past the atoms in between. Only hops that may bear on a barrier, and a few more, get a band, by one of those ways. Another way gets one only if its middle lies below that band's top, so a lower way can be missed. A band starts with 5 to 9 images between its ends, and has springs of 1 eV/Å² and the improved tangent. FIRE moves it to 0.3 eV/Å or for 25 steps, and then, with its top image climbing and looser limits for the others, to 0.04 eV/Å or for 80 steps. A band that passes a resting place is split there. A top image that hasn't settled is then moved on its own, by BFGS. A hop is given up if its ends relax to other places, if over 0.12 eV/Å is left on its top image, or if an atom jumps over 2.2 Å between images. In a larger cell BFGS relaxes each form and saddle to 0.01 eV/Å or for 110 steps, with a saddle kept from moving along its unstable mode, or along its band if none is found. It counts as lost there if its fastest atom's distance to one of its 4 nearest neighbours changes by over 0.3 Å. Any band still running 120 minutes into the search is stopped, and so is any relaxation at 180 minutes.", "Fixed settings of the denser bands in PET-MAD: up to 12 hops that still have no saddle, and may decide the easiest path or the barrier that was asked for, get such bands from two starts, and keep the lower. Those have 7 to 35 images between their ends, whatever number the run has set, and springs of 5 eV/Å². FIRE moves them whole for up to 250 steps, and only then do their top images climb, by BFGS. They are given up 220 minutes into the search, and in this potential the search's other two limits on time are 180 minutes longer than usual.", "Fixed settings of DFT's correction of a hop: it takes up to 10 quasi-Newton steps, which start from the potential's force constants and move no atom over 0.2 Å. They end once the next is predicted to change the energy by under 0.02 eV, or 0.06 after the last that is allowed, and that change is added. A saddle whose first forces reach 0.15 eV/Å (rms) is also tested by a step off it, if any step is left.", "The remaining notes are on the crystal's structure and ground state.", "The measured crystal that matches it was made under high pressure, and may be only metastable at normal pressure.", "A real form can lie above another if it is made at high pressure or temperature. DFT can also misrank two forms, as r²SCAN puts rutile above anatase, and hcp Co above bcc."], "structure": {"cell": {"a": 6.6, "c": 17.729}, "sites": [["In", "12c", 0, 0, 0.1456], ["S", "18e", 0.2996, 0, 0.25]], "relaxed_in": "r²SCAN", "starting_structure": "a measured one from the Crystallography Open Database"}, "values": {"barrier_eV": 1.26, "path_crosses_the_crystal": "in all three directions", "hops_calculated_in_DFT": [{"between": "two like interstitial sites", "atoms_move_in_step": false, "atoms_move_by_Å": [3.83, 2.58], "saddle_above_the_lowest_form_eV": 1.26}], "neighbours_of_the_ion_that_moves_farthest": {"at_the_limiting_saddle": "3 S at 2.36 to 2.50 Å, 2 more S at 2.99 to 3.13 Å and 4 In at 3.25 to 3.73 Å", "nearest_other_atom_there": "S at 3.80 Å", "nearest_S_there_had_they_not_moved": "1.79 to 2.94 Å"}, "size_correction_in_the_barrier_eV": -0.01, "by_the_learned_potential_alone": {"barrier_eV": 1.25, "energies_along_the_limiting_hop_without_size_correction_eV": [0.0, 0.25, 0.67, 0.56, 0.49, 0.7, 1.02, 1.26, 1.11, 0.92, 0.22, 0.0], "limiting_hop_bows_by_Å": 0.7}}, "ground_state": {"method": "r²SCAN", "program": "dft", "energy_above_hull_meV_per_atom": 21, "magnetic_order": "none"}, "notes_on_the_results": {"notes": ["The supercell has 80 atoms and repeats every 13.2 Å, with the crystal's lattice held. The interstitial is made by adding In³⁺, against a uniform background charge, so no polaron goes with it. A real interstitial may take a lower charge than that.", "As the potential relaxes it, without DFT, the interstitial is at (0.00, 0.00, 0.00), with 6 S at 2.63 Å and 2 In at 3.13 Å.", "In the potential, and before any correction for the cell's size, the limiting hop has a resting place on the way, 0.77 eV below the saddle.", "On the potential's interstitial and saddle, r²SCAN found forces of 0.07 eV/Å (rms). Relaxing them in r²SCAN moved atoms by up to 0.10 Å. That took 1 step for the interstitial and 1 step for the saddle.", "Of 4 candidate hops, the potential has a finished band for 1. Those with no finished band include one of 4.82 Å along ⟨2 −2 1⟩, whose roughly relaxed middle lies at 1.91 eV.", "In the supercell the potential has 1.26 eV for the saddle that limits its own easiest path, and on the same structures, with no atom moved, a second potential, PET-OMat, has 1.11 eV.", "The remaining notes are on the crystal's structure and ground state.", "The crystal lies 21 meV per atom above another structure of this formula, a measured one (COD 4000813) in space group I4_1/amd.", "At its size, the gap in r²SCAN is typically 20 to 40% too narrow, by our tests, and can be under half the real one."]}, "run_times": {"this_property": ["The learned potential PET-MAD, relaxations and nudged elastic bands for an interstitial's hops, then single points of the smaller cell in PET-OMat (81 atoms, at least 1 path, minima and saddles relaxed again with 321 atoms): 5.9 min on 16 vCPUs (AMD EPYC).", "The learned potential PET-MAD, finite-difference Hessian to precondition DFT's steps, 2 runs (81 atoms): 58 to 65 s each on 4 vCPUs (Intel Xeon).", "r²SCAN single point, 4 runs (81 atoms, 1 k-point, charged cell): 37 to 50 s each on 4 vCPUs (AMD EPYC), summing to 2.9 min.", "Together these used 1.9 vCPU-hours."]}}